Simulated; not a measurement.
{"formula": "Cs3Rb2UO6", "space_group": "C2/m", "property": "band gap", "method": {"name": "HSE06, without phonons or spin–orbit coupling", "program": "dft", "known_error": "We have no test on such magnets, and in our tests on 44 magnetic insulators of 3d metals HSE06 missed the measured gap by 0.7 eV on average."}, "notes": ["The least direct gap is taken within one spin.", "Spin–orbit coupling, which is left out, may narrow this gap, as it does those of UO₃'s forms by 0.4 to 1.0 eV (Wei et al., 2025).", "Without it, HSE06's gaps for four of those are 0.3 to 1.3 eV wider than the measured ones.", "HSE06's band edges were sought on its k-mesh, at points where the ground state's bands lie at or near their edges, and where its own levels pointed to a narrower gap. So a place that symmetry doesn't fix is usually taken from those bands, and is only rough.", "HSE06 with spin–orbit coupling isn't set up here for magnets.", "Coordinates of k are in the reciprocal axes of the conventional cell.", "The remaining notes are on the crystal's structure and ground state.", "Without a U, r²SCAN can turn an insulating oxide or halide with moments into a metal.", "r²SCAN can give a metal moments that are too large, or that the real one lacks, and can choose the wrong order."], "caution": "The crystal's structure or ground state is in some doubt; see the notes after the results.", "structure": {"cell": {"a": 6.865, "b": 11.811, "c": 6.998, "beta": 108.42}, "sites": [["Cs", "2a", 0, 0, 0], ["Cs", "4g", 0, 0.3286, 0], ["Rb", "4h", 0, 0.1658, 0.5], ["U", "2d", 0, 0.5, 0.5], ["O", "4i", 0.3226, 0, 0.693], ["O", "8j", 0.1834, 0.3791, 0.6839]], "relaxed_in": "r²SCAN", "starting_structure": "a calculated one from the Alexandria database"}, "values": {"band_gap_eV": 0.8, "gap_type": "indirect", "valence_top_at": "zone-boundary point k = (0, 1, 0)", "conduction_bottom_at": "near k = (0.57, 0, −0.1)", "least_direct_gap_eV": 0.88, "least_direct_gap_at": "near k = (0.25, 1, 0)", "band_gap_with_spin_orbit_eV": null, "sizes_of_the_largest_moments_within_atomic_spheres_μB": {"O": 0.15}}, "ground_state": {"method": "r²SCAN", "program": "dft", "energy_above_hull_meV_per_atom": 47, "band_gap_eV": 0.0, "band_gap_with_spin_orbit_eV": 0.0, "magnetic_order": "ferromagnetic", "kind_of_order_is_decided_in_this_method": false}, "notes_on_the_results": {"notes": ["Both edges belong to the minority spin.", "The structure was relaxed as a metal's, since r²SCAN leaves it no gap.", "The remaining notes are on the crystal's structure and ground state.", "The magnetic order is undecided, since a rougher run with opposed spins, which are slight within the atomic spheres, ended near or below parallel spins and wasn't followed up.", "The ground state's Fermi level lies about 0.2 eV below a gap of about 2.2 eV, with 1 hole between them for every 12 atoms.", "Spin–orbit coupling takes the ground state's density of states at the Fermi level from 0.24 to 0.36 per eV per atom."]}, "run_times": {"this_property": ["HSE06 single point with band energies, 2 runs (12 atoms, 63 k-points, bands at 9 k-points, spin-polarised): 5.1 to 7.9 min each on 16 vCPUs.", "PBEsol+U single point (12 atoms, 12 k-points, spin-polarised): 12 s on 4 vCPUs (Intel Xeon).", "HSE06 single point (12 atoms, 63 k-points, spin-polarised): 3.8 min on 16 vCPUs (Intel Xeon).", "Together these used 4.5 vCPU-hours."]}}